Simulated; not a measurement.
{"formula": "Zn5Al", "space_group": "C2/m", "property": "Bader charges", "method": {"name": "r²SCAN, with Bader's analysis of the density", "program": "our DFT code", "known_error": "In our tests on over 100 crystals, our DFT code's and VASP's mean charges of an element differed by 0.01 e in the median, and by about 0.3 e at most, in perchlorates, where our DFT code's match a calculation with all the electrons."}, "notes": ["Sites are numbered by element in the order of the structure's list, and are given only where an element's atoms differ by 0.05 e or more.", "A Bader charge is not an oxidation state: in a salt it's usually smaller, and in an alloy it also counts how the atoms share the space.", "Our own script averages the atoms' charges, and gives any maximum of the density on a bond between two like atoms of a non-metal or metalloid to those atoms.", "Electrons between the atoms, as in an electride, count as an atom's unless the density has a maximum there."], "values": {"mean_charges_e": {"Zn": -0.12, "Al": 0.61}, "charges_of_unlike_sites_e": {"Zn1": 0.0, "Zn2": -0.2, "Zn3": -0.1}, "mean_basin_volumes_Å3": {"Zn": 15.0, "Al": 13.0}}, "structure": {"cell": {"a": 8.99, "b": 2.761, "c": 7.779, "beta": 114.21}, "sites": [["Zn", "2a", 0, 0, 0], ["Zn", "4i", 0.3325, 0, 0.6696], ["Zn", "4i", 0.334, 0, 0.1647], ["Al", "2c", 0, 0, 0.5]], "relaxed_in": "r²SCAN", "starting_structure": "a calculated one from the Alexandria database"}, "ground_state": {"method": "r²SCAN", "program": "our DFT code", "energy_above_hull_meV_per_atom": 34, "magnetic_order": "none"}, "run_times": {"this_property": ["Our DFT code, r²SCAN single point with Bader charges (6 atoms, 972 k-points): 32 s on 4 vCPUs (Intel Xeon)."]}}